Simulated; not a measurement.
{"film": "amorphous Ga–Zn oxide (Ga:Zn = 1:2)", "defect": "one added H", "method": "Plane-wave PAW DFT in VASP 6.6.1, with the potentials In_d, Ga_d_GW, Zn, O and H, at 450 eV, in a periodic amorphous cell of about 72 metal atoms, made self-consistent at the one k-point (¼, ¼, ¼). Each run begins with a rough one in PBEsol, which in a charged cell gives a BRMIX warning, as it starts from neutral atoms. Every run is a single point at a structure that r²SCAN relaxed in our DFT code, in a cell that a learned potential had quenched. A defect's structure is a minimum from a search about one site. It needn't be the lowest there, nor its charge the stable one. The cell has one defect for about 100 O, and a uniform background cancels any charge. Its O are matched to the perfect film's by the least movement, which also names any vacant site, and a distance from the defect is from the nearest of that site and its H. r²SCAN and LAK are meta-GGAs, and HSE06 is a screened hybrid. A quadrupole coupling, as NMR sees it, is C_Q = eQV_zz/h, where V_zz is the largest principal value in size of the electric field gradient at the nucleus, with the atoms at rest and no spin. η is that tensor's asymmetry, from 0 to 1, and near 1 the sign of C_Q means little. Q is 2.85783 for ²H, −25.58 for ¹⁷O, 772 for ¹¹⁵In, 107 for ⁷¹Ga and 122 for ⁶⁷Zn, in mb (Pyykkö, Mol. Phys. 116, 1328, 2018), the last good to 8%. The cores are frozen, so their polarisation is left out. The atoms described are any H, any hydroxyl's O, the nearest metal to any H on metal and, where electrons are trapped, the nearby metal or pair of metals whose spheres gain most s electrons in r²SCAN. Beside an H, those must also match the metals that hold the electrons in our DFT code. If that leaves no O or no metal, the most changed one is added, which is that within 4 Å whose 1s level the defect moves most, up or down. In, Ga and Zn count as bonded to O within 2.65, 2.35 and 2.5 Å, and to H within 2.45, 2.2 and 2.25, and H to O within 1.3.", "film's_making": "The film is modelled by 7 cubic, periodic and stoichiometric cells of 156 atoms, with no surface and no hydrogen of their own. A learned potential cooled each from a melt, at 30 K/ps from 1,900 to 700 K, at no pressure. Most compositions were cooled more slowly, but those like this one then tend to crystallise. 1 more of this film's cells was dropped for beginning to crystallise. r²SCAN relaxed the cells to zero pressure, though a cube keeps a shear stress of about 1 GPa, and aged them: it put a vacancy (neutral, and +2) or a proton at each O, or a hydride beside each metal atom, relaxed, undid that and relaxed again, and kept any form that was over 0.04 eV lower with no O–O or metal–metal bond. A wider search can still find lower ones. A sputtered or ALD film isn't made so, and its structure may differ.", "known_errors": "Against PySCF's r²SCAN with all electrons in 11 small molecules, the gradients at In, Ga and Zn were on average 10 to 12% too small with the usual potentials, and 2 to 4% with semicore ones, which free the next s and p shells. With either they were about 4% too small at O, and 3% too large at H. In four cells of amorphous InGaZnO₄, semicore potentials raised In's by 10%, Ga's by 9% and Zn's by 4%. No value here is corrected for that. In five defects' cells with the usual potentials, a cutoff of 600 eV or four k-points moved an element's in r²SCAN by under 1% on average. No larger cell was tried, and no second code has repeated a film.", "lab_check": "Against seven measured couplings of Zn, Ga and O in crystalline oxides and hydroxides, r²SCAN's median miss was 20%, which misses our bar of 15%, LAK's 20% and HSE06's 18%. r²SCAN's were 20 to 26% too small at three Ga, 43% at the one Zn, and up to 17% too large at three O. With semicore potentials, which we tried afterwards, its median miss was 18%. We found none at In or H, or in a film.", "series": "Quadrupole couplings: added H atoms in amorphous Ga–Zn oxide (Ga:Zn = 1:2)", "cell": {"name": "cell 4, site 152", "atoms_with_no_defect": "Ga24 Zn48 O84", "side_Å": 12.56, "film's_density_g/cm³": 5.14}, "charge": "+1", "hydrogen_is": "a hydroxyl", "atoms_within_4_Å_of_the_defect_or_described_below,_by_their_numbers_in_this_cell,_xyz_in_Å": "H 156: 0.00 0.00 0.00; O 126: 0.72 0.67 -0.07; O 116: -1.22 -1.19 0.12; Zn 33: 1.17 0.44 -1.92; Zn 31: 0.79 1.50 1.70; Ga 14: -1.31 -0.89 1.93; O 84: 0.21 -0.14 2.72; Zn 52: -0.33 -2.70 -0.45; Zn 54: -2.95 -0.28 -0.34; O 137: -2.67 0.37 1.62; O 81: 1.16 -1.36 -2.86; O 152: -0.09 1.61 -3.00; O 132: 1.50 -3.07 -0.63; O 96: -0.78 2.73 2.11; O 127: -2.98 0.15 -2.15; Zn 32: 1.95 -1.13 3.02; O 83: 0.12 3.69 -0.78; Ga 22: -1.02 2.98 -2.10; O 110: -2.36 2.95 -0.69; Ga 17: -1.14 3.67 0.55", "nuclei": [{"nucleus": "²H of atom 156", "is": "a hydroxyl's H", "neighbours_(and_how_many_O_each_metal_has)": "nearest O at 0.984 and 1.71 Å; its O has Zn at 1.91 Å (4 O), Zn at 1.96 Å (4 O)", "C_Q_MHz": {"r²SCAN": 0.23, "LAK": 0.229, "HSE06": 0.231}, "η": {"r²SCAN": 0.14, "LAK": 0.15, "HSE06": 0.14}}, {"nucleus": "¹⁷O of atom 126", "is": "a hydroxyl's O", "neighbours_(and_how_many_O_each_metal_has)": "Zn at 1.91 Å (4 O), Zn at 1.96 Å (4 O); H at 0.984 Å", "from_the_defect_Å": 0.98, "in_the_perfect_film": "Zn at 1.88 Å (4 O), Zn at 1.91 Å (3 O), Zn at 1.93 Å (4 O)", "moved_from_there_Å": 0.4, "in_the_perfect_film_in_r²SCAN": {"C_Q_MHz": 5.09, "η": 0.73}, "C_Q_MHz": {"r²SCAN": 6.89, "LAK": 6.61, "HSE06": 7.07}, "η": {"r²SCAN": 0.35, "LAK": 0.47, "HSE06": 0.34}}, {"nucleus": "⁷¹Ga of atom 14", "is": "the most changed metal within 4 Å", "neighbours": "O at 1.84, 1.87, 1.88 and 1.88 Å; nearest metal Zn at 2.87 Å", "from_the_defect_Å": 2.49, "in_the_perfect_film": "O at 1.86, 1.87, 1.87 and 1.92 Å; nearest metal Zn at 2.83 Å", "moved_from_there_Å": 0.16, "in_the_perfect_film_in_r²SCAN": {"C_Q_MHz": 22.8, "η": 0.48}, "C_Q_MHz": {"r²SCAN": -13.0, "LAK": -13.0, "HSE06": -13.5}, "η": {"r²SCAN": 0.99, "LAK": 1.0, "HSE06": 0.97}}], "other_atoms_within_4_Å": {"columns": "the atom (and its neighbours), its distance from the defect in Å, C_Q in MHz in the perfect film in r²SCAN, the same here in r²SCAN, LAK and HSE06, and η here in r²SCAN", "rows": ["O 116 (GaZn2, was GaZn3) 1.71 2.26 3.51 3.32 3.64 0.40", "Zn 33 (4 O) 2.29 -25.6 -18.3 -18.3 -19.0 0.14", "Zn 31 (4 O) 2.40 -17.3 -14.0 -14.2 -14.5 0.97", "O 84 (GaZn3) 2.73 -3.49 -3.13 -3.01 -3.24 0.65", "Zn 52 (4 O, was 3 O) 2.75 52.3 40.3 40.8 40.9 0.80", "Zn 54 (4 O) 2.98 -23.2 26.0 26.5 26.6 0.90", "O 137 (GaZn3) 3.15 5.29 5.32 5.01 5.49 0.87", "O 81 (Ga2Zn) 3.37 4.91 5.44 5.11 5.62 0.51", "O 152 (GaZn3) 3.41 -3.44 -3.69 -3.57 -3.80 0.36", "O 132 (Ga3Zn) 3.48 2.89 2.40 2.24 2.49 0.12", "O 96 (GaZn3) 3.54 2.58 2.12 -1.98 2.23 0.97", "O 127 (Zn3) 3.68 5.18 5.01 4.65 5.18 0.71", "Zn 32 (4 O) 3.77 21.3 21.5 21.9 22.1 0.31", "O 83 (Ga2Zn) 3.78 3.84 4.50 4.14 4.71 0.32", "Ga 22 (4 O) 3.79 24.6 22.8 22.9 23.6 0.36", "O 110 (Ga2Zn) 3.84 5.36 5.16 4.82 5.34 0.29", "Ga 17 (4 O) 3.88 -17.9 -18.1 -18.0 -18.9 0.79"]}, "run_times": ["r²SCAN ground state, with core levels and field gradients, in VASP, 2 runs (156 to 157 atoms): 465 to 521 s each on 16 vCPUs (Intel Xeon).", "LAK ground state, with core levels and field gradients, in VASP (157 atoms): 429 s on 16 vCPUs (AMD EPYC).", "HSE06 ground state, with core levels and field gradients, in VASP (157 atoms): 3,154 s on 16 vCPUs (AMD EPYC)."]}